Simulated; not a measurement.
{"formula": "Sr6PdAg5", "space_group": "Cmmm", "property": "orbital make-up of the electronic states", "method": {"name": "r²SCAN, with Löwdin's projections of the states", "program": "our DFT code", "known_error": "In our tests on 61 crystals, our DFT code and VASP agreed within 0.05 eV on a centre and 1 point on a share nine times in ten, but another choice of orbitals often changes a share by 10 to 60% of itself, and typically moves a centre by 0.1 eV, or by 0.3 for an early metal's d and 0.7 for a metal's p."}, "notes": ["Our DFT code projects the states on free atoms' orbitals, made orthogonal by Löwdin's method, and our own script averages over energy, so counts and shares are approximate.", "A shell's centre is the mean energy of the middle 80% of its filled states, over all its element's atoms, and its marks are the means around their 10% and 90% points. Its count includes its share of the bonds, so a formally empty shell has one too.", "Energies are from the Fermi level, and states are counted down to −12 eV. A shell may have gaps between its marks, so its centre is a mean and needn't be a level. Weight in a distant band can pull a mark far out, and the centre too.", "Densities of states are of both spins, and are converged to about 5%, except beside narrow peaks and in dips. Those at the Fermi level are averaged over about 0.1 eV, so beside a steep edge they take in its tail.", "The rest of the states lies in shells that aren't named, such as most elements' outer s, or in no orbital, as between the atoms. Most metals' empty p shells aren't projected on, so their neighbours' counts and shares take in part of that weight.", "The empty d shell of Sr is projected on for the shares, and not for the counts.", "The d shell of Sr is wide enough to take in part of the neighbours' states, so its weight at the Fermi level can be too high."], "values": {"filled_shells": {"Pd 4d": {"electrons_per_atom": 9.7, "centre_eV": -2.55, "lower_mark_eV": -2.9, "upper_mark_eV": -2.2}, "Ag 4d": {"electrons_per_atom": 9.9, "centre_eV": -5.0, "lower_mark_eV": -5.2, "upper_mark_eV": -4.8}}, "states_at_the_fermi_level_per_eV_per_atom": 0.72, "mean_states_per_eV_per_atom_in_ranges_from_the_fermi_level": {"−1.5 to 0 eV": 0.31, "−0.3 to 0 eV": 0.62, "0 to 0.3 eV": 0.78, "0 to 1.5 eV": 0.65}, "shares_at_the_fermi_level_percent": {"Sr 4d": 68, "Ag 4d": 2, "Pd 4d": 1, "the rest": 29}, "states_at_the_fermi_level_per_eV_per_atom_of_its_element": {"Sr 4d": 0.97, "Pd 4d": 0.1, "Ag 4d": 0.029}}, "structure": {"cell": {"a": 5.448, "b": 16.34, "c": 7.764}, "sites": [["Sr", "4k", 0, 0, 0.242], ["Sr", "8n", 0, 0.3371, 0.2467], ["Pd", "2b", 0.5, 0, 0], ["Ag", "2c", 0.5, 0, 0.5], ["Ag", "4i", 0, 0.1704, 0], ["Ag", "4j", 0, 0.1675, 0.5]], "relaxed_in": "r²SCAN", "starting_structure": "a calculated one from the Alexandria database"}, "ground_state": {"method": "r²SCAN", "program": "our DFT code", "energy_above_hull_meV_per_atom": 66, "magnetic_order": "none"}, "notes_on_the_results": {"notes": ["Within 1.5 eV of the Fermi level the density of states, per eV and atom and averaged over about 0.1 eV, is highest (0.79) at +0.25 eV. Within 1.5 eV of the Fermi level it is lowest (0.18) at −1.10 eV."]}, "run_times": {"this_property": ["Our DFT code, r²SCAN single point with density of states, 2 runs (12 atoms, 245 k-points, 1,521-point k-mesh for the density of states): 55 to 59 s each on 16 vCPUs (AMD EPYC).", "Of these, the runs added for the analysis of the shells (methods run: r²SCAN) used 16 vCPU-minutes.", "Of these, the runs added for the analysis of the Fermi level (methods run: r²SCAN) used 15 vCPU-minutes.", "A calculation may also rest on runs that weren't added for it."]}}